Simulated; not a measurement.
{"fragment": "(CH3)3CNH", "formula": "C4H10N", "face": "tetragonal WSi₂(112)", "about": "Part of a network of reactions for the thermal atomic layer deposition of WSi2 on itself. The slab was cut from the crystal at rev-vdW-DF2's lattice (a = 3.226, c = 7.858 Å), and is 8.4 Å thick, with its lowest 57% of atoms held and Si outermost. In rev-vdW-DF2 it had the lowest surface energy of 19 endings of 9 low-index faces that aren't polar, each in its smallest cell, at chemical potentials midway between those of the film's equilibria with its two neighbouring solids. In rev-vdW-DF2's tests of this slab with Cl, CO and an adatom, a finer k-mesh than the energies' moved an energy of adsorption by up to 0.005 eV (0.3%), a wider cell (where the site was the same) by 0.04 eV (2.4%), and more held layers by 0.09 eV (5.5%), where the percentages are of those energies' mean size. Its outer atoms shift off their symmetric places, in patterns that lie within 0.02 eV a cell of one another. The film is taken to be this form of the crystal, though it may grow in another, or be amorphous.", "method": "Plane-wave PAW DFT. rev-vdW-DF2 made the structures and vibrations, from starts that learned potentials proposed, and r²SCAN+rVV10, optB88-vdW and RPBE are single points on those structures. optB88-vdW is close kin to rev-vdW-DF2, so their agreement shows little, and RPBE has no dispersion, so it binds large fragments too weakly. A star marks what is adsorbed. Each fragment is alone in its cell on a clean face, where a film that grows is crowded and rough. Energies are electronic, with no zero-point energy unless they say so. The slab is W24Si60, with its lowest 48 atoms held, in a cell of 1.24 nm² by 27.5 Å, with a dipole correction. Its k-mesh is 2×2 shifted for structures and 3×3 for energies, which are extrapolated from a Gaussian smearing of 0.2 eV. Each energy had a search for lower electronic states. rev-vdW-DF2's also tested for a magnet, and the other methods have spin only where it found one. Free molecules and solids were relaxed in rev-vdW-DF2 too, in cells and meshes of their own, and each method has one cutoff for them and the slab. Atoms count as bonded within 1.22 times the sum of their covalent radii plus 0.1 Å, and hollows of different stacking aren't told apart. Wavenumbers are with the slab held still, so by the reduced mass the stretch of a bond to one of its atoms is too low, by up to about half where that atom is much the lighter.", "search": "The learned potential PET-MAD relaxed 112 starts, which were made by docking it at random sites. It then tried 96 changes to the lowest. Another learned potential relaxed 144 more starts. DFT relaxed 5 of the proposed structures.", "known_errors": ["Against 9 binding energies of H, O and small molecules on Ru, Rh and Ir, derived from measurements, the mean absolute error was 0.33 eV (29% of the mean size) in rev-vdW-DF2, 0.49 (43%) in r²SCAN+rVV10, 0.33 (29%) in optB88-vdW and 0.29 (25%) in RPBE. In rev-vdW-DF2, all of them were too strong. RPBE's error is mostly that of NH₃ and two alkanes, which it binds too weakly or not at all. In rev-vdW-DF2, 7 differences between them of over 0.2 eV (0.61 on average) were 25% off, and 100% had the right sign. So rev-vdW-DF2 missed our pass mark (0.2 eV and 25%, with differences under 50% off and 85% right in sign). Trends between faces are barely tested. No measured case had a halogen, a precursor or a large ligand, or was on Mo or a compound.", "A random 75 early fragments were searched again, about three times as hard and from another seed. In rev-vdW-DF2 that found a state over 0.1 eV lower (3% of a mean formation energy) in 6 of them, by at most 0.8 eV. The larger ones among them had had about 50 to 65 starts on PET-MAD, where later ones have 112."], "first_starts_that_became_something_else_on_PET-MAD": {"CH3C(CH3)NH* + CH3*": 1}, "formation_energy_eV": {"reaction": "4 CH4(g) + NH3(g) → (CH3)3CNH* + 4.5 H2(g)", "rev-vdW-DF2": 1.33, "r²SCAN+rVV10": 1.58, "optB88-vdW": 1.21, "RPBE": 2.79, "range": "1.58 eV, 91% of their mean size (0.37 eV without RPBE)", "signs": "agree"}, "in_rev-vdW-DF2": {"bonded": "N to 1 Si", "bonds_to_the_slab_Å": {"N14–Si(s)": [1.73]}, "own_bonds_Å": {"C1–C5": 1.54, "C5–C6": 1.54, "C5–C10": 1.53, "C5–N14": 1.48}, "bader_charge_e": -0.74, "bader_charges_e": {"C1": 0.02, "C5": 0.37, "C6": 0.02, "C10": 0.02, "N14": -1.46}, "work_function_eV": {"clean": 4.63, "with_it": 4.2}, "largest_move_of_a_slab_atom_Å": 0.17, "poses_and_their_eV_above_it_on_the_structures_mesh": [["N to 1 Si", 0.0], ["N to 1 Si and 1 W", 0.42]], "structure_Å": "C1 0.00 0.00 2.97; H2 0.38 0.46 2.05; H3 0.45 0.53 3.83; H4 -1.09 0.14 3.00; C5 0.35 -1.50 3.01; C6 1.88 -1.69 2.97; H7 2.35 -1.19 3.83; H8 2.13 -2.76 3.00; H9 2.30 -1.26 2.05; C10 -0.22 -2.13 4.28; H11 0.21 -1.65 5.17; H12 0.02 -3.21 4.32; H13 -1.31 -2.01 4.32; N14 -0.27 -2.19 1.85; H15 -0.96 -2.88 2.13; Si(s) -0.06 -2.03 0.15"}, "run_times": ["a search for a fragment's poses with the learned potential PET-MAD (99 atoms): 812 s on 16 vCPUs (AMD EPYC).", "relaxations with a learned potential, and not DFT (99 atoms): 25 s on one shared H100.", "rev-vdW-DF2 relaxation of a slab, 6 runs (84 to 99 atoms): 26 to 440 s each on 16 vCPUs (AMD EPYC, Intel Xeon).", "rev-vdW-DF2 single point on a slab, with a search for lower electronic states, 3 runs (84 to 99 atoms): 15 to 298 s each on 16 vCPUs (AMD EPYC).", "r²SCAN+rVV10 single point on a slab, with a search for lower electronic states, 2 runs (84 to 99 atoms): 90 to 143 s each on 16 vCPUs (AMD EPYC).", "optB88-vdW single point on a slab, with a search for lower electronic states, 2 runs (84 to 99 atoms): 30 to 79 s each on 16 vCPUs (AMD EPYC, Intel Xeon).", "RPBE single point on a slab, with a search for lower electronic states, 2 runs (84 to 99 atoms): 39 to 114 s each on 16 vCPUs (Intel Xeon).", "rev-vdW-DF2 force constants of an adsorbate by finite differences in the DFT code, 3 runs (99 atoms): 405 to 797 s each on 16 vCPUs (AMD EPYC, Intel Xeon)."]}